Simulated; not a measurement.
{"formula": "Hg3S2I2", "space_group": "Imma", "property": "orbital make-up of the electronic states", "method": {"name": "r²SCAN+rVV10, with Löwdin's projections of the states", "program": "our DFT code", "known_error": "In our tests on 61 crystals, our DFT code and VASP agreed within 0.05 eV on a centre and 1 point on a share nine times in ten, but another choice of orbitals often changes a share by 10 to 60% of itself, and typically moves a centre by 0.1 eV, or by 0.3 for an early metal's d and 0.7 for a metal's p."}, "notes": ["Our DFT code projects the states on free atoms' orbitals, made orthogonal by Löwdin's method, and our own script averages over energy, so counts and shares are approximate.", "A shell's centre is the mean energy of the middle 80% of its filled states, over all its element's atoms, and its marks are the means around their 10% and 90% points. Its count includes its share of the bonds, so a formally empty shell has one too.", "Energies are from the valence-band top, and states are counted down to −17 eV. A shell may have gaps between its marks, so its centre is a mean and needn't be a level. Weight in a distant band can pull a mark far out, and the centre too.", "The shares of the highest filled and the lowest empty state are means over any states that are degenerate with them. Those within 0.3 eV can differ, since a flatter band nearby can outweigh that state.", "These states are calculated without spin–orbit coupling, which would split Hg 5d and I 5p.", "The remaining notes are on the crystal's structure and ground state.", "The gap in r²SCAN+rVV10 is typically 20 to 30% too narrow, by our tests.", "With spin–orbit coupling a gap in r²SCAN+rVV10 is usually too narrow, so it needn't be nearer the real one than the gap without."], "caution": "Some of these results are doubtful; see the notes after them.", "values": {"filled_shells": {"Hg 5d": {"electrons_per_atom": 9.9, "centre_eV": -6.09, "lower_mark_eV": -7.0, "upper_mark_eV": -5.2}, "S 3p": {"electrons_per_atom": 4.7, "centre_eV": -2.6, "lower_mark_eV": null, "upper_mark_eV": -0.5}, "I 5p": {"electrons_per_atom": 5.6, "centre_eV": -1.0, "lower_mark_eV": -3.5, "upper_mark_eV": -0.2}}, "shares_within_0.3_eV_of_the_valence_band_top_percent": {"I 5p": 70, "S 3p": 20, "Hg 5d": 7, "the rest": 3}, "shares_within_0.3_eV_of_the_conduction_band_bottom_percent": {"S 3p": 26, "I 5p": 6, "Hg 5d": 4, "the rest": 64}, "shares_of_the_highest_filled_state_percent": {"I 5p": 64, "S 3p": 23, "Hg 5d": 8, "the rest": 5}, "shares_of_the_lowest_empty_state_percent": {"S 3p": 25, "Hg 5d": 4, "I 5p": 3, "the rest": 68}}, "structure": {"cell": {"a": 9.8, "b": 18.814, "c": 9.498}, "sites": [["Hg", "8g", 0.25, 0.1024, 0.25], ["Hg", "8h", 0, 0.1133, 0.5389], ["Hg", "8i", 0.2348, 0.25, 0.9959], ["S", "16j", 0.2451, 0.1221, 0.5039], ["I", "4e", 0, 0.25, 0.2375], ["I", "4e", 0, 0.25, 0.7569], ["I", "8h", 0, -0.0005, 0.2334]], "relaxed_in": "r²SCAN+rVV10", "starting_structure": "a calculated one from the Materials Project"}, "ground_state": {"method": "r²SCAN+rVV10", "program": "our DFT code", "energy_above_hull_meV_per_atom": 0, "magnetic_order": "none"}, "notes_on_the_results": {"notes": ["Part of S 3p lies far down, among the s bands, which pull its lower mark down to −6.5 eV, so that isn't given as a value.", "The rest of the states lies in shells that aren't named, such as most elements' outer s, or in no orbital, as between the atoms. At the conduction-band bottom it is so large that the named shells are a poor description. Most metals' empty p shells aren't projected on, so their neighbours' counts and shares take in part of that weight.", "The remaining notes are on the crystal's structure and ground state.", "The ground state's band edges weren't searched for again with spin–orbit coupling, so its gap with that may be too wide."]}, "run_times": {"this_property": ["Our DFT code, r²SCAN+rVV10 single point with density of states (28 atoms, 3×3×3 k-mesh, 7×7×7 k-mesh for the density of states): 3.3 min on 16 vCPUs (AMD EPYC)."]}}